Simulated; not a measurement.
{"formula": "SrMgPd2Ga4", "space_group": "R-3m", "property": "orbital make-up of the electronic states", "method": {"name": "r²SCAN, with Löwdin's projections of the states", "program": "our DFT code", "known_error": "In our tests on 61 crystals, our DFT code and VASP agreed within 0.05 eV on a centre and 1 point on a share nine times in ten, but another choice of orbitals often changes a share by 10 to 60% of itself, and typically moves a centre by 0.1 eV, or by 0.3 for an early metal's d and 0.7 for a metal's p."}, "notes": ["Our DFT code projects the states on free atoms' orbitals, made orthogonal by Löwdin's method, and our own script averages over energy, so counts and shares are approximate.", "A shell's centre is the mean energy of the middle 80% of its filled states, over all its element's atoms, and its marks are the means around their 10% and 90% points. Its count includes its share of the bonds, so a formally empty shell has one too.", "Energies are from the Fermi level, and states are counted down to −12 eV, or −17 for Ga 4s and Ga 4p. A shell may have gaps between its marks, so its centre is a mean and needn't be a level. Weight in a distant band can pull a mark far out, and the centre too.", "Densities of states are of both spins, and are converged to about 5%, except beside narrow peaks and in dips. Those at the Fermi level are averaged over about 0.1 eV, so beside a steep edge they take in its tail.", "The rest of the states lies in shells that aren't named, such as most elements' outer s, or in no orbital, as between the atoms. Most metals' empty p shells aren't projected on, so their neighbours' counts and shares take in part of that weight.", "The empty d shell of Sr is projected on for the shares, and not for the counts.", "The d shell of Sr is wide enough to take in part of the neighbours' states, so its weight at the Fermi level can be too high."], "values": {"filled_shells": {"Pd 4d": {"electrons_per_atom": 9.3, "centre_eV": -3.44, "lower_mark_eV": -5.1, "upper_mark_eV": -1.9}, "Ga 4s": {"electrons_per_atom": 1.3, "centre_eV": -6.19, "lower_mark_eV": -9.0, "upper_mark_eV": -1.5}, "Ga 4p": {"electrons_per_atom": 2.4, "centre_eV": -2.83, "lower_mark_eV": -7.1, "upper_mark_eV": -0.4}}, "states_at_the_fermi_level_per_eV_per_atom": 0.36, "mean_states_per_eV_per_atom_in_ranges_from_the_fermi_level": {"−1.5 to 0 eV": 0.48, "−0.3 to 0 eV": 0.46, "0 to 0.3 eV": 0.27, "0 to 1.5 eV": 0.22}, "shares_at_the_fermi_level_percent": {"Ga 4p": 59, "Pd 4d": 15, "Sr 4d": 12, "Ga 4s": 7, "the rest": 6}, "states_at_the_fermi_level_per_eV_per_atom_of_its_element": {"Sr 4d": 0.35, "Pd 4d": 0.22, "Ga 4s": 0.053, "Ga 4p": 0.43}}, "structure": {"cell": {"a": 4.324, "c": 29.244}, "sites": [["Sr", "3a", 0, 0, 0], ["Mg", "3b", 0, 0, 0.5], ["Pd", "6c", 0, 0, 0.221], ["Ga", "6c", 0, 0, 0.1191], ["Ga", "6c", 0, 0, 0.4046]], "relaxed_in": "r²SCAN", "starting_structure": "a calculated one from the Alexandria database"}, "ground_state": {"method": "r²SCAN", "program": "our DFT code", "energy_above_hull_meV_per_atom": 104, "magnetic_order": "none"}, "notes_on_the_results": {"notes": ["Within 1.5 eV of the Fermi level the density of states, per eV and atom and averaged over about 0.1 eV, is highest (0.66) at −1.35 eV. It stays above half of that from −1.98 to +0.03 eV, which reaches beyond those 1.5 eV. Within 1.5 eV of the Fermi level it is lowest (0.19) at +0.65 eV."]}, "run_times": {"this_property": ["Our DFT code, r²SCAN single point with density of states, 2 runs (8 atoms, 10×10×10 k-mesh, 18×18×18 k-mesh for the density of states): 39 to 46 s each on 16 vCPUs.", "Of these, the runs added for the analysis of the shells (methods run: r²SCAN) used 12 vCPU-minutes.", "Of these, the runs added for the analysis of the Fermi level (methods run: r²SCAN) used 10 vCPU-minutes.", "A calculation may also rest on runs that weren't added for it."]}}